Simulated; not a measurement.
{"formula": "Y6CoBi2", "space_group": "P-62m", "property": "magnetocrystalline anisotropy and orbital moments", "method": {"name": "r²SCAN with spin–orbit coupling, by second variation with a local stand-in for r²SCAN's exchange–correlation kernel in the spins' response", "program": "dft", "known_error": "On 20 ferromagnetic metals in our tests, given their measured structures and orders, it had the measured easy direction for 15 and the anisotropy constant within a factor of two for 10, but another order can reverse its sign."}, "notes": ["Orbital moments are means over a site's atoms, within atomic spheres, in second variation, and positive where parallel to the atom's spin.", "The finest k-mesh has 1,800 points, with 141 empty bands and a smearing of 0.1 eV.", "The anisotropy is for 0 K, and includes the dipolar energy. We haven't tested the orbital moments against measurements.", "An element's sites are numbered as they come in the structure.", "The remaining notes are on the crystal's structure and ground state.", "r²SCAN puts the magnetic metals Cr, Fe and Co too low in energy beside many of their compounds, so one that has been made can seem unstable, most of all where that element is among its competing phases.", "r²SCAN+rVV10 can give a metal moments that are too large, or that the real one lacks, and can choose the wrong order."], "caution": "Some of these results are doubtful; see the notes after them.", "structure": {"cell": {"a": 8.334, "c": 4.149}, "sites": [["Y", "3f", 0.3979, 0, 0], ["Y", "3g", 0.7643, 0, 0.5], ["Co", "1a", 0, 0, 0], ["Bi", "2d", "1/3", "2/3", 0.5]], "relaxed_in": "r²SCAN+rVV10", "starting_structure": "a calculated one from the Materials Project"}, "values": {"anisotropy_constant_MJ_per_m3": -0.0062, "anisotropy_energy_meV_per_magnetic_atom": -0.0097, "easy_plane_at_right_angles_to": "c", "direction_is_clear_of_the_k_point_error": false, "spin_magnetisation_T": 0.16, "orbital_moments_μB": {"spins along c": {"Y1": -0.006, "Y2": -0.001, "Co": 0.074, "Bi": 0.002}, "spins along a": {"Y1": -0.003, "Y2": -0.003, "Co": 0.061, "Bi": 0.002}}}, "ground_state": {"method": "r²SCAN+rVV10", "program": "dft", "energy_above_hull_meV_per_atom": 15, "magnetic_order": "ferromagnetic"}, "notes_on_the_results": {"notes": ["Spin–orbit coupling is added to the collinear state by second variation. In r²SCAN the spin moments within atomic spheres are Y1 0.26, Y2 0.05, Co 1.31, Bi −0.03 μB.", "The spins come out lying in the plane at right angles to c. Along c they cost 0.010 meV per magnetic atom more, so K = −0.0062 MJ/m³, to within about 0.0391 from the k-points and their smearing. K is too near its error, so which direction is easier isn't settled.", "In meV per magnetic atom, the energy along a less that along c is made of −0.013 from spin–orbit coupling in second variation and +0.003 from the dipolar fields of every atom's moment (without a sample's shape). Half the change in each element's spin–orbit energy is Y −0.057, Co −0.090, Bi +0.143. That splits what two elements cause together equally between them, and would add up to the first part if second order were exact.", "The anisotropy field 2|K|/M would be 0.096 T, but no field, magnetic hardness or energy product is given as a value, since K's sign isn't settled.", "The elements' parts nearly cancel, so second variation may be far off a self-consistent result."]}, "run_times": {"this_property": ["r²SCAN single point with force-theorem magnetic anisotropy (9 atoms, 225 k-points, spin-polarised): 4.7 min on 4 vCPUs (AMD EPYC).", "r²SCAN single point with force-theorem magnetic anisotropy (9 atoms, 225 k-points, 1,800-point k-mesh for the non-self-consistent bands, spin-polarised): 1.9 min on 16 vCPUs (AMD EPYC).", "pymatgen, Ewald sums of magnetic dipoles: 2 s on 4 vCPUs (Intel Xeon).", "Together these used 50 vCPU-minutes."]}}